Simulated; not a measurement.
{"formula": "KMgPu2Cl8", "space_group": "P2/m", "property": "band gap", "method": {"name": "HSE06, without phonons or spin–orbit coupling", "program": "dft", "known_error": "We have no test on such magnets, and in our tests on four magnetic dioxides of actinides HSE06 missed the measured gap by 0.3 eV on average."}, "notes": ["HSE06 with spin–orbit coupling isn't set up here for magnets.", "Spin–orbit coupling, which is left out, splits a partly filled f shell, and may change this gap markedly.", "Coordinates of k are in the reciprocal axes of the conventional cell.", "The remaining notes are on the crystal's structure and ground state.", "A partly filled 5f shell has several states in r²SCAN, and a calculation can end in one that is up to 0.1 eV per atom above the lowest, with another gap and another ranking of the magnetic orders. In our tests, r²SCAN's volumes for metals with moments on plutonium ran from 6% too small to 10% too large. In our tests, r²SCAN put plutonium's dihalides, Pu₂Cl₅ and Pu₂Br₅ 50 to 150 meV per atom below mixtures of the metal and the trihalide. That is doubtful, since a study of the phase diagram of Pu and PuCl₃ found no lower chloride (Los Alamos report LADC-5728).", "The ground state's moments on plutonium are the spins alone, without the orbital moments that spin–orbit coupling brings. The real moments on plutonium, and their order, may be quite different, and in many such metals they vanish.", "Without a U, r²SCAN+rVV10 can turn an insulating oxide or halide with moments into a metal.", "r²SCAN+rVV10 can give a metal moments that are too large, or that the real one lacks, and can choose the wrong order."], "caution": "The crystal's structure or ground state is in some doubt; see the notes after the results.", "values": {"band_gap_eV": 0.1, "gap_type": "direct", "valence_top_at": "zone-boundary point k = (0, 0.5, 0.5)", "conduction_bottom_at": "zone-boundary point k = (0, 0.5, 0.5)", "least_direct_gap_eV": 0.1, "band_gap_with_spin_orbit_eV": null}, "structure": {"cell": {"a": 6.243, "b": 8.581, "c": 6.376, "beta": 91.34}, "sites": [["K", "1a", 0, 0, 0], ["Mg", "1b", 0, 0.5, 0], ["Pu", "2l", 0.5, 0.2581, 0.5], ["Cl", "2m", 0.2599, 0, 0.6183], ["Cl", "2n", 0.2439, 0.5, 0.6685], ["Cl", "4o", 0.2342, 0.2914, 0.1485]], "relaxed_in": "r²SCAN+rVV10", "starting_structure": "a calculated one from the Alexandria database"}, "ground_state": {"method": "r²SCAN+rVV10", "program": "dft", "energy_above_hull_meV_per_atom": 91, "band_gap_eV": 0.0, "band_gap_with_spin_orbit_eV": 0.0, "magnetic_order": "ferromagnetic", "kind_of_order_is_decided_in_this_method": false}, "notes_on_the_results": {"notes": ["Both edges belong to the majority spin.", "The remaining notes are on the crystal's structure and ground state.", "The magnetic order is undecided, since the lowest states are too close to rank with confidence.", "The ground state's Fermi level lies about 0.1 eV above a gap of about 0.4 eV, with 1 electron between them for every 12 atoms. DFT can miss strong correlation in the 5f bands of plutonium, so the real states at the Fermi level may be quite different.", "Spin–orbit coupling takes the ground state's density of states at the Fermi level from 0.44 to 0.63 per eV per atom. So large a change may come from a sharp peak, and is then unreliable."]}, "run_times": {"this_property": ["HSE06 single point with band energies, 2 runs (12 atoms, 54 k-points, spin-polarised): 7.8 min (bands at 5 k-points) and 8.6 min (bands at 8 k-points) on 16 vCPUs (AMD EPYC).", "HSE06 single point with band energies (12 atoms, 54 k-points, bands at 8 k-points, spin-polarised): 31 min on 32 vCPUs (AMD EPYC).", "PBEsol+U single point, 6 runs (12 atoms, 8 k-points, spin-polarised): 8 to 49 s each on 4 vCPUs (AMD EPYC), summing to 2.3 min.", "PBEsol+U search for the lowest filling of the orbitals (12 atoms, 8 k-points, spin-polarised, light settings): 1.7 min on 4 vCPUs (AMD EPYC).", "Together these used 21 vCPU-hours."]}}